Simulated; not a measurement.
{"formula": "YMnInSe3", "space_group": "Cmcm", "property": "Bader charges", "method": {"name": "r²SCAN+rVV10, with Bader's analysis of the density", "program": "our DFT code", "known_error": "In our tests on over 100 crystals, our DFT code's and VASP's mean charges of an element differed by 0.01 e in the median, and by about 0.3 e at most, in perchlorates, where our DFT code's match a calculation with all the electrons."}, "notes": ["A Bader charge is not an oxidation state: in a salt it's usually smaller, and in an alloy it also counts how the atoms share the space.", "Our own script averages the atoms' charges, and gives any maximum of the density on a bond between two like atoms of a non-metal or metalloid to those atoms.", "The remaining notes are on the crystal's structure and ground state.", "Without a U, the gap in r²SCAN+rVV10 of a compound with moments on an open d shell can be several times too narrow.", "r²SCAN+rVV10 can choose the wrong magnetic order, or give one to a crystal that really has none."], "values": {"mean_charges_e": {"Y": 1.93, "Mn": 1.0, "In": 0.67, "Se": -1.2}, "mean_basin_volumes_Å3": {"Y": 15.0, "Mn": 13.7, "In": 28.6, "Se": 33.8}}, "structure": {"cell": {"a": 4.108, "b": 14.077, "c": 10.986}, "sites": [["Y", "4a", 0, 0, 0], ["Mn", "4c", 0, 0.4548, 0.25], ["In", "4c", 0, 0.7464, 0.25], ["Se", "4c", 0, 0.063, 0.25], ["Se", "8f", 0, 0.3651, 0.0561]], "relaxed_in": "r²SCAN+rVV10", "starting_structure": "a calculated one from the Alexandria database"}, "ground_state": {"method": "r²SCAN+rVV10", "program": "our DFT code", "energy_above_hull_meV_per_atom": 64, "magnetic_order": "antiferromagnetic"}, "run_times": {"this_property": ["Our DFT code, r²SCAN+rVV10 single point with Bader charges (24 atoms, 72 k-points, spin-polarised): 92 s on 16 vCPUs (AMD EPYC)."]}}